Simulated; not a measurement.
{"material": "Re₂P on InAlAs₂(001)", "family": "metallic compounds on III–V and II–VI semiconductors", "design": {"semiconductor": "InAlAs2", "face": "(001)", "contact": "Re2P"}, "name": "Re₂P on InAlAs₂(001)", "semiconductor": "InAlAs2", "semiconductor_face": "(001)", "contact": "Re2P", "contact_structure": "relaxed from COD 9009204", "contact_space_group": "Pnma", "spin": "none, so any magnetic order is left out", "terminating_element": null, "segregated_element": null, "method": "Periodic cells of alternating semiconductor and contact, each with two interfaces and its own orientation of the contact, which takes the strain. The learned potential PET-MAD chose each cell's endings and arrangement. Our DFT code then relaxed all but the semiconductor's middle in r²SCAN (with that build's own PAW datasets, at 480 eV). That build's own runs of the bulk crystals set its energies and levels against tables of the crystals' lattices, energies of formation and HSE06 band edges. Those tables and the comparison with measurements were made beforehand, with older builds of our DFT code. A barrier joins r²SCAN's Fermi level to the bulk's HSE06 band edges through the electrostatic potential in that middle, with spin–orbit coupling in the valence edge. It and the interface energy are means of the cell's two interfaces. The interface energy is against the bulk semiconductor and the strained contact, whose strain energy is the learned potential's, at the chemical potentials given, which are in the middle of any range that is left free, and against the pure element for any added atoms. That with no reservoir has each cell at the potentials that favour it least, of those that the two crystals allow with the difference between the two mixed elements held as given. A relaxation has settled once its forces are under 0.12 eV/Å and the next step promises under 0.03 eV, or once they are under 0.35 eV/Å and two steps have gained under 0.03 eV.", "check_against_measurements": {"summary": "This method failed its comparison with measurements on such contacts. Against 47 published barriers of cleanly laid contacts on III–V crystals, nearly all pure metals and two on an antimony-covered face, it was 0.30 eV off (root mean square), and 0.19 eV too low on average. The difference between two contacts on one crystal was 0.22 eV off, which is worse than the 0.17 eV of predicting none, though the difference between two semiconductors under one metal did beat that. These compounds, the ordered alloys and interface energies are unchecked. So these values are this method's, and aren't known to be a real contact's.", "properties": {}}, "notes": ["with one cell, the barrier is that of the arrangement found, and another search could give a different one", "arsenic's chemical potential is against its layers as r²SCAN relaxed them, which lie much further apart than in grey arsenic", "every interface is clean and at 0 K; the search lets the outer 3 to 4 Å of each crystal mix, which for a reactive metal can take up most or all of the contact, as that may be only 11 Å thick", "the search is short and can miss the lowest arrangement, and the barriers have no image lowering or band bending", "the k-mesh is shifted to leave out the zone's centre, so states at a band's very edge aren't sampled; a negative barrier means that the Fermi level lies in the band, and its size is rough", "VASP supplied the band edges' small steps from the k-mesh to the true extrema, and the spin–orbit shift", "the two mixed elements' chemical potentials differ as the energies of formation of InAs and AlAs do, or as nearly as the contact allows", "InAlAs₂ is an ordered crystal, which stands for the alloy with equal parts"], "caution": "Some of these results are doubtful; see the notes after them.", "electron_barrier_eV": 0.49, "hole_barrier_eV": 0.87, "hse06_band_gap_eV": 1.36, "interface_energy_J_per_m2": 1.24, "interface_energy_with_no_reservoir_J_per_m2": null, "values_are": "means over the cells", "cells_without_a_result": 0, "barrier_standard_error_eV": 0.24, "barrier_standard_error_is": "from the difference between a cell's two interfaces", "chemical_potentials_against_the_elements_eV": {"In": -0.37, "Al": -0.85, "As": -0.37, "Re": -0.23, "P": -0.46}, "cells": [{"contact_face": "(101)", "contact_strains_percent": [2.4, -0.2], "area_angstrom2": 69.1, "formula": "Al16As34In20P29Re48", "electron_barrier_eV": 0.49, "hole_barrier_eV": 0.87, "interface_energy_J_per_m2": 1.24, "rough_electron_barriers_at_the_semiconductors_upper_and_lower_faces_from_the_field_in_its_middle_eV": [0.73, 0.25], "k_mesh": [4, 2, 1], "largest_force_eV_per_angstrom": 0.1, "relaxation_settled": true, "thickest_mixed_layer_angstrom": 0.0, "contact_atoms": 77, "contact_atoms_over_3.6_angstrom_from_the_semiconductors": 57, "structure_from_the_learned_potential": {"lattice_angstrom": [[4.156, 4.156, 0.0], [-8.311, 8.311, 0.0], [0.992, 0.582, 42.154]], "species": ["Re", "Re", "Re", "Re", "Re", "Re", "Re", "Re", "Re", "Re", "P", "P", "Re", "Re", "P", "P", "P", "P", "As", "As", "In", "In", "In", "In", "As", "As", "As", "As", "Al", "Al", "Al", "Al", "As", "As", "As", "As", "In", "In", "In", "In", "As", "As", "As", "As", "Al", "Al", "Al", "Al", "As", "As", "As", "As", "In", "In", "In", "In", "As", "As", "As", "As", "Al", "Al", "Al", "Al", "As", "As", "As", "As", "In", "In", "In", "In", "As", "As", "As", "As", "Al", "Al", "Al", "Al", "As", "As", "As", "As", "In", "In", "In", "In", "P", "P", "P", "P", "P", "Re", "Re", "P", "P", "Re", "Re", "Re", "Re", "Re", "Re", "Re", "Re", "Re", "Re", "Re", "Re", "P", "P", "Re", "Re", "P", "P", "P", "P", "Re", "Re", "P", "P", "Re", "Re", "Re", "Re", "Re", "Re", "Re", "Re", "Re", "Re", "Re", "Re", "P", "P", "Re", "Re", "P", "P", "P", "P", "Re", "Re", "P", "P", "Re", "Re"], "cartesian_positions_angstrom": [[-6.9, 9.156, -15.341], [-4.823, 11.168, -15.294], [-1.485, 1.649, -15.047], [0.592, 3.7, -15.021], [-3.775, 6.002, -14.655], [-1.66, 8.024, -14.607], [-6.455, 6.601, -14.269], [-4.395, 8.669, -14.163], [-1.282, 5.516, -13.771], [-3.309, 3.522, -13.769], [1.061, 5.324, -13.384], [-0.197, 2.42, -13.17], [0.064, 0.038, -13.162], [2.16, 2.143, -13.018], [-2.871, 7.168, -12.732], [-4.922, 5.076, -12.711], [-3.826, 10.244, -12.427], [-6.026, 8.177, -12.38], [-1.701, 3.789, -11.889], [2.241, 4.35, -11.66], [-6.204, 6.291, -10.456], [-2.109, 6.121, -10.439], [-6.195, 10.28, -10.203], [-2.039, 2.124, -9.846], [-4.164, 6.236, -8.75], [-0.144, 6.287, -8.629], [-4.078, 10.397, -8.642], [0.129, 2.056, -8.48], [-0.042, 8.378, -7.28], [-4.132, 8.307, -7.314], [0.028, -0.059, -7.196], [-0.007, 4.195, -7.223], [-2.091, 8.314, -5.92], [-6.185, 8.297, -5.914], [2.079, 4.17, -5.904], [-2.109, 4.154, -5.932], [-2.078, 6.233, -4.298], [-6.233, 6.233, -4.298], [2.078, 2.078, -4.298], [2.078, 6.233, -4.298], [0.0, 6.233, -2.695], [-4.156, 6.233, -2.695], [-4.156, 10.389, -2.695], [0.0, 2.078, -2.695], [0.0, 8.311, -1.348], [-4.156, 8.311, -1.348], [0.0, 0.0, -1.348], [0.0, 4.156, -1.348], [-2.078, 8.311, 0.0], [-6.233, 8.311, 0.0], [2.078, 4.156, 0.0], [-2.078, 4.156, 0.0], [-2.078, 6.233, 1.603], [-6.233, 6.233, 1.603], [2.078, 2.078, 1.603], [2.078, 6.233, 1.603], [0.0, 6.233, 3.206], [-4.156, 6.233, 3.206], [-4.156, 10.389, 3.206], [0.0, 2.078, 3.206], [0.0, 8.311, 4.554], [-4.156, 8.311, 4.554], [0.0, 0.0, 4.554], [0.0, 4.156, 4.554], [-2.078, 8.312, 5.9], [-6.23, 8.288, 5.905], [2.078, 4.141, 5.904], [-2.08, 4.168, 5.911], [-2.078, 2.075, 7.486], [-6.216, 10.366, 7.498], [-2.118, 6.252, 7.516], [-6.218, 6.217, 7.521], [-0.015, 6.289, 9.081], [0.009, 2.028, 9.087], [-4.138, 10.317, 9.126], [-4.17, 6.271, 9.185], [0.0, 4.171, 10.324], [-4.113, 12.392, 10.432], [-0.027, 8.335, 10.494], [-4.172, 8.322, 10.602], [2.065, 4.064, 11.641], [-2.022, 4.102, 11.738], [-2.056, 8.327, 11.942], [-6.308, 8.353, 11.968], [-1.736, 1.927, 13.241], [1.5, 2.237, 13.466], [-1.781, 6.119, 13.439], [-2.133, 10.434, 13.616], [-4.49, 10.147, 14.867], [0.166, 5.645, 15.239], [-2.001, 3.756, 15.307], [-3.209, 6.969, 15.503], [-0.907, 8.884, 15.541], [0.301, 3.374, 15.967], [2.441, 5.585, 15.995], [2.69, 3.228, 16.123], [-7.27, 8.982, 16.18], [-2.648, 10.624, 16.533], [-4.716, 8.518, 16.586], [0.591, 7.323, 17.038], [-1.421, 5.228, 17.118], [-4.266, 5.965, 17.392], [-2.161, 8.047, 17.397], [1.795, 1.994, 17.97], [3.886, 4.078, 17.971], [1.019, 4.838, 18.191], [-1.064, 2.77, 18.195], [-5.993, 7.691, 18.794], [-3.911, 9.79, 18.765], [-3.508, 7.3, 19.186], [-1.427, 9.371, 19.193], [-2.843, 4.538, 19.418], [-0.748, 6.628, 19.437], [0.079, 1.636, 19.955], [2.096, 3.771, 20.075], [-0.631, 4.414, 20.126], [1.464, 6.485, 20.134], [-6.055, 9.857, 20.771], [-3.987, 11.923, 20.743], [-5.445, 7.158, 21.045], [-3.389, 9.26, 21.04], [-2.885, 6.677, 21.346], [-0.808, 8.757, 21.354], [0.447, 3.332, 21.976], [2.545, 5.412, 22.006], [-2.357, 4.073, 22.188], [-0.281, 6.147, 22.189], [-4.62, 8.411, 22.794], [-2.546, 10.49, 22.797], [-7.434, 9.143, 23.005], [-5.353, 11.228, 23.003], [-4.101, 5.817, 23.611], [-2.026, 7.888, 23.598], [-1.524, 5.314, 23.942], [0.521, 7.425, 23.924], [-0.903, 2.638, 24.271], [1.155, 4.69, 24.259], [-6.412, 8.089, 24.895], [-4.291, 10.182, 24.857], [1.334, 2.454, 24.901], [3.213, 4.729, 25.345], [-4.173, 7.966, 25.528], [-2.082, 10.012, 25.558], [-3.485, 5.192, 25.758], [-1.423, 7.307, 25.75], [-0.98, 4.791, 26.214], [1.062, 6.873, 26.166]]}, "structure_relaxed_in_r2scan": {"lattice_angstrom": [[4.156, 4.156, 0.0], [-8.311, 8.311, 0.0], [1.196, 0.364, 42.103]], "species": ["Re", "Re", "Re", "Re", "Re", "Re", "Re", "Re", "Re", "Re", "P", "P", "Re", "Re", "P", "P", "P", "P", "As", "As", "In", "In", "In", "In", "As", "As", "As", "As", "Al", "Al", "Al", "Al", "As", "As", "As", "As", "In", "In", "In", "In", "As", "As", "As", "As", "Al", "Al", "Al", "Al", "As", "As", "As", "As", "In", "In", "In", "In", "As", "As", "As", "As", "Al", "Al", "Al", "Al", "As", "As", "As", "As", "In", "In", "In", "In", "As", "As", "As", "As", "Al", "Al", "Al", "Al", "As", "As", "As", "As", "In", "In", "In", "In", "P", "P", "P", "P", "P", "Re", "Re", "P", "P", "Re", "Re", "Re", "Re", "Re", "Re", "Re", "Re", "Re", "Re", "Re", "Re", "P", "P", "Re", "Re", "P", "P", "P", "P", "Re", "Re", "P", "P", "Re", "Re", "Re", "Re", "Re", "Re", "Re", "Re", "Re", "Re", "Re", "Re", "P", "P", "Re", "Re", "P", "P", "P", "P", "Re", "Re", "P", "P", "Re", "Re"], "cartesian_positions_angstrom": [[-7.212, 9.266, -15.345], [-5.129, 11.311, -15.302], [-1.698, 1.647, -15.044], [0.42, 3.716, -15.015], [-3.984, 6.044, -14.54], [-1.889, 8.053, -14.516], [-6.705, 6.674, -14.28], [-4.658, 8.753, -14.226], [-1.432, 5.504, -13.69], [-3.507, 3.496, -13.706], [0.893, 5.309, -13.324], [-0.426, 2.476, -13.208], [-0.177, 0.094, -13.18], [1.943, 2.192, -13.018], [-3.295, 7.436, -12.693], [-5.108, 5.044, -12.633], [-4.02, 10.329, -12.399], [-6.29, 8.209, -12.374], [-1.855, 3.767, -11.865], [2.095, 4.379, -11.565], [-6.219, 6.361, -10.417], [-1.98, 6.284, -10.598], [-6.228, 10.26, -10.203], [-2.096, 2.161, -9.745], [-4.077, 6.223, -8.789], [-0.196, 6.278, -8.556], [-4.102, 10.371, -8.627], [0.116, 2.043, -8.462], [-0.034, 8.398, -7.282], [-4.125, 8.258, -7.325], [0.023, -0.082, -7.192], [-0.007, 4.186, -7.2], [-2.088, 8.322, -5.911], [-6.183, 8.294, -5.913], [2.083, 4.164, -5.891], [-2.112, 4.154, -5.914], [-2.078, 6.233, -4.298], [-6.233, 6.233, -4.298], [2.078, 2.078, -4.298], [2.078, 6.233, -4.298], [0.0, 6.233, -2.695], [-4.156, 6.233, -2.695], [-4.156, 10.389, -2.695], [0.0, 2.078, -2.695], [0.0, 8.311, -1.348], [-4.156, 8.311, -1.348], [0.0, 0.0, -1.348], [0.0, 4.156, -1.348], [-2.078, 8.311, 0.0], [-6.233, 8.311, 0.0], [2.078, 4.156, 0.0], [-2.078, 4.156, 0.0], [-2.078, 6.233, 1.603], [-6.233, 6.233, 1.603], [2.078, 2.078, 1.603], [2.078, 6.233, 1.603], [0.0, 6.233, 3.206], [-4.156, 6.233, 3.206], [-4.156, 10.389, 3.206], [0.0, 2.078, 3.206], [0.0, 8.311, 4.554], [-4.156, 8.311, 4.554], [0.0, 0.0, 4.554], [0.0, 4.156, 4.554], [-2.076, 8.318, 5.893], [-6.229, 8.293, 5.902], [2.076, 4.148, 5.893], [-2.083, 4.172, 5.905], [-2.091, 2.076, 7.488], [-6.22, 10.377, 7.495], [-2.113, 6.26, 7.516], [-6.2, 6.219, 7.528], [-0.022, 6.298, 9.081], [-0.001, 2.033, 9.062], [-4.135, 10.325, 9.094], [-4.152, 6.284, 9.181], [-0.048, 4.168, 10.314], [-4.102, 12.396, 10.404], [-0.027, 8.346, 10.501], [-4.162, 8.349, 10.599], [2.054, 4.052, 11.55], [-2.036, 4.089, 11.777], [-2.048, 8.418, 11.947], [-6.309, 8.363, 11.932], [-1.742, 1.835, 13.237], [1.421, 2.268, 13.394], [-1.74, 6.19, 13.38], [-2.023, 10.54, 13.725], [-4.495, 10.069, 14.842], [0.05, 5.52, 15.274], [-2.049, 3.626, 15.311], [-3.334, 6.894, 15.44], [-0.733, 8.549, 15.547], [0.267, 3.232, 15.961], [2.329, 5.471, 15.979], [2.649, 3.111, 16.09], [-7.405, 8.973, 16.144], [-2.79, 10.584, 16.536], [-4.839, 8.444, 16.556], [0.528, 7.199, 17.126], [-1.491, 5.098, 17.138], [-4.326, 5.857, 17.357], [-2.234, 7.928, 17.341], [1.738, 1.903, 17.953], [3.801, 3.967, 17.942], [1.0, 4.647, 18.192], [-1.061, 2.587, 18.213], [-6.066, 7.582, 18.83], [-3.973, 9.648, 18.777], [-3.568, 7.183, 19.153], [-1.51, 9.269, 19.148], [-2.903, 4.403, 19.431], [-0.818, 6.479, 19.426], [-0.031, 1.55, 20.065], [2.037, 3.636, 20.078], [-0.693, 4.268, 20.149], [1.401, 6.337, 20.112], [-6.116, 9.715, 20.724], [-4.038, 11.791, 20.718], [-5.458, 6.978, 21.042], [-3.41, 9.085, 21.029], [-2.946, 6.544, 21.315], [-0.867, 8.611, 21.306], [0.385, 3.208, 21.982], [2.458, 5.294, 21.981], [-2.429, 3.944, 22.171], [-0.345, 6.02, 22.18], [-4.67, 8.27, 22.798], [-2.585, 10.337, 22.803], [-7.476, 8.982, 23.0], [-5.38, 11.072, 23.01], [-4.145, 5.668, 23.637], [-2.069, 7.742, 23.628], [-1.592, 5.185, 23.94], [0.457, 7.295, 23.932], [-0.972, 2.482, 24.253], [1.115, 4.564, 24.254], [-6.417, 7.928, 24.852], [-4.321, 10.005, 24.846], [1.258, 2.341, 24.899], [3.316, 4.441, 24.987], [-4.19, 7.789, 25.533], [-2.105, 9.857, 25.542], [-3.505, 5.019, 25.782], [-1.436, 7.11, 25.774], [-1.042, 4.634, 26.206], [1.027, 6.706, 26.159]]}}], "notes_on_the_results": {"why_null": "Values of interface_energy_with_no_reservoir_J_per_m2 that aren't known to be sound are left out.", "notes": ["the search could add or remove atoms at the chemical potentials given, as if from a reservoir, and the interface energy includes what that gained", "along (001) this ordered alloy is a stack of pure planes, and the search tried only three of each face's four endings, so which parent compound's layer meets the contact, and a surplus of up to a plane, may come from that limit or from only a slight preference"]}, "run_times": ["structure search with the learned potential PET-MAD, 3 runs (147 to 213 atoms): 695 to 1,257 s each on 16 vCPUs (AMD EPYC).", "r²SCAN relaxation of a contact's cell in our DFT code (147 atoms): 443 s on 16 vCPUs (AMD EPYC).", "r²SCAN single point of a contact's cell in our DFT code (147 atoms): 103 s on 16 vCPUs (AMD EPYC).", "r²SCAN single point of the bulk semiconductor in our DFT code (4 atoms): 5 s on 16 vCPUs (AMD EPYC).", "r²SCAN single points of the bulk references in our DFT code, 5 runs (1 to 12 atoms): 6 to 19 s each on 8 vCPUs (AMD EPYC, Intel Xeon).", "r²SCAN single points of the bulk references in our DFT code, 2 runs (1 to 2 atoms): 5 to 6 s each on 16 vCPUs (AMD EPYC, Intel Xeon)."]}